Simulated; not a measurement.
{"formula": "Y2MnNpO8", "space_group": "C2/m", "property": "magnetic ground state among collinear orders", "method": {"name": "r²SCAN", "program": "dft", "known_error": "On insulators without a U in our tests, it told rightly whether a magnet has a net moment or is an antiferromagnet in 124 of 135, missed measured ordered moments by 0.4 μB on average, and gave an order to 9 of 22 that really have none."}, "notes": ["The moments are spins alone, and a site's is that within a sphere whose radius is about 0.4 of its atom's shortest bond.", "The values with spin–orbit coupling rest on a further run, with no atom moved and the spins started along c. All the others leave it out."], "caution": "Some of these results are doubtful; see the notes after them.", "values": {"magnetic_order": "antiferromagnetic", "kind_of_order_is_decided_in_this_method": true, "net_moment_μB_per_formula_unit": 0.0, "site_moments_μB": {"Mn": [3.2, -3.2], "Np": [0.04, -0.04]}, "with_spin_orbit": {"sizes_of_spin_moments_μB": {"Mn": 3.2}}, "without_it_on_the_same_k_points": {"sizes_of_spin_moments_μB": {"Mn": 3.2}}, "list_of_orders": [{"order": "the ground state's order (spins opposed in all of the Mn–Mn pairs at 4.93 Å and none at 6.90 Å)", "energy_meV_per_magnetic_atom": -2.8}, {"order": "spins opposed in half of the Mn–Mn pairs at 4.93 Å and none at 6.90 Å", "energy_meV_per_magnetic_atom": -2.0}, {"order": "spins opposed in all of the Mn–Mn pairs at 4.93 Å and all at 6.90 Å", "energy_meV_per_magnetic_atom": -1.6}, {"order": "spins opposed in half of the Mn–Mn pairs at 4.93 Å and all at 6.90 Å", "energy_meV_per_magnetic_atom": -0.9}, {"order": "parallel spins", "energy_meV_per_magnetic_atom": 0}]}, "structure": {"cell": {"a": 7.228, "b": 6.698, "c": 6.905, "beta": 95.85}, "sites": [["Y", "4i", 0.4646, 0, 0.2319], ["Mn", "2a", 0, 0, 0], ["Np", "2c", 0, 0, 0.5], ["O", "4g", 0, 0.2829, 0], ["O", "4h", 0, 0.2953, 0.5], ["O", "4i", 0.1572, 0, 0.2422], ["O", "4i", 0.2044, 0, 0.6929]], "relaxed_in": "r²SCAN", "starting_structure": "a calculated one from the Alexandria database"}, "ground_state": {"method": "r²SCAN", "program": "dft", "energy_above_hull_meV_per_atom": 165}, "notes_on_the_results": {"notes": ["By their coarse meshes of k-points, the list's energies can be several meV off.", "Spins are opposed in all of the Mn–Mn pairs at 4.93 Å and in none at 6.70 Å. The spins form alternating (100) layers, 3.6 Å apart.", "This is the lowest state found from six collinear starts. The list's distances and energies, per Mn, are from rougher runs with fewer k-points, on the structure relaxed from parallel spins. With the full k-points, and relaxed only where that promised a gain, this state lies 2.7 meV per Mn below parallel spins. Relaxing this order promised next to no gain, so its structure is the one to which the parallel start relaxed. The list leaves out further states, from +1.2 up.", "Without a U, the gap in r²SCAN of a compound with moments on an open d shell can be several times too narrow."]}}